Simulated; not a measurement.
{"formula": "PrErH2Cl4", "space_group": "P-6m2", "property": "point defect", "of": {"defect": "interstitial Pr"}, "method": {"name": "HSE06 supercell at one k-point, with the atoms held where r²SCAN+rVV10 left them after a search in PBEsol, and corrected for its size, with the 4f electrons of Pr held in the core, as many as Pr³⁺ has", "program": "VASP 6.6.1, with our DFT code for the band gap and the permittivities, and pydefect 0.10.1 for the correction", "known_error": "This sort of defect wasn't checked systematically, but donors' levels deeper than 0.1 eV were 0.3 eV from measured ones on average, and anion vacancies' 0.5 eV; any level at which the 4f shell of Pr gains or loses an electron is missing, and so is any charge that needs one."}, "notes": ["Charges from +3 to −1 were calculated, in a supercell of 56 atoms whose images lie 10.1 Å apart. There, at one mean-value k-point, away from Γ, VASP relaxed 15 defect structures with PBEsol, and then, with r²SCAN+rVV10, the best at each charge that the defect held. A relaxation stops, often at its first step in the second functional, once it is predicted to gain under 4 meV more in the first or 8 meV in the second, and that gain is counted. One that runs out of steps may have up to 50 meV left. The size correction (after Kumagai and Oba) uses a static permittivity of 3.8 to 8.7 by axis.", "Each charge's spin was chosen at a k-point that splits degenerate levels, and in PBEsol unless another came close there, so a higher one may be the true one. Only its likeliest places were calculated, so a lower one may have been missed. Only the nearest neighbours are listed, so longer bonds may be left out.", "The remaining notes are on the crystal's structure and ground state.", "Pr and Er are calculated as trivalent, with their 4f electrons held in the core, so those moments and levels are left out. Their PAW files are pslibrary's, regenerated with an added f projector that was set by agreement with VASP.", "The gap in r²SCAN+rVV10 is usually too narrow, but the 4f levels that are left out, above all Pr's and Tb's, can really lie inside a wide gap, and make the real one narrower still."], "caution": "Some of these results are doubtful; see the notes after them.", "values": {"host_band_gap_eV": 5.0, "stable_charges": [3, 2, 1, 0], "transition_levels": [{"charges": "+3/+2", "above_valence_band_eV": 2.36, "below_conduction_band_eV": 2.63}, {"charges": "+2/+1", "above_valence_band_eV": 3.5, "below_conduction_band_eV": 1.5}, {"charges": "+1/0", "above_valence_band_eV": 4.38, "below_conduction_band_eV": 0.62}]}, "structure": {"cell": {"a": 3.813, "c": 12.943}, "sites": [["Pr", "1a", 0, 0, 0], ["Er", "1b", 0, 0, 0.5], ["H", "1c", "1/3", "2/3", 0], ["H", "1f", "2/3", "1/3", 0.5], ["Cl", "2h", "1/3", "2/3", 0.3691], ["Cl", "2i", "2/3", "1/3", 0.1424]], "relaxed_in": "r²SCAN+rVV10", "starting_structure": "a calculated one from the Open Quantum Materials Database"}, "ground_state": {"method": "r²SCAN+rVV10", "program": "our DFT code", "energy_above_hull_meV_per_atom": 31, "magnetic_order_without_4f_moments": "none"}, "notes_on_the_results": {"notes": ["VASP then ran HSE06 on five of the defect's structures and on the perfect cell, with the atoms held. Those are the states that were stable in r²SCAN or might become so, and the hybrid hasn't tested any other charge. The valence-band top is the perfect cell's highest level, moved by r²SCAN's step from its k-point to the true top, and the gap of 5.0 eV is HSE06's by our DFT code. The 4f electrons of Pr and Er are held in the core, so any band edge, level or trapping that they would bring is left out.", "As the Fermi level rises through the gap, the defect's charge goes from +3 to +2, then +1, then 0. (+3/+2) lies 2.36 eV above the valence-band top and 2.63 eV below the conduction-band bottom. (+2/+1) lies 3.50 eV above the valence-band top and 1.50 eV below the conduction-band bottom. (+1/0) lies 4.38 eV above the valence-band top and 0.62 eV below the conduction-band bottom. No negative state was found to be stable in the gap (though the crossing (0/−1) lies only 0.04 eV inside the conduction band).", "Counting from the valence-band top, the study from r²SCAN+rVV10's energies, in the same gap, has (+3/+2) at 2.29 eV; (+2/+1) at 3.50 eV; (+1/0) at 4.10 eV.", "At a charge of +3, it has 6 Cl at 2.73 Å. At a charge of +2, with one unpaired electron and 86% of the atoms' spin on one Pr and one Er, it has 6 Cl at 2.78 to 2.81 Å. At a charge of +1, it has 6 Cl at 2.82 Å, 1 Er at 3.32 Å and 1 Pr at 3.43 Å. At a charge of 0, with one unpaired electron and 83% of the atoms' spin on two Pr, it has 3 H at 2.36 to 2.68 Å and 3 Cl at 2.70 to 2.79 Å, and one Pr atom has moved 1.5 Å away from it.", "HSE06 often makes so wide a gap too narrow, by a few tenths of an eV or, in the widest, by over 2 eV, so levels may lie further from one edge or both than is given, and one just inside the true gap may be missed."]}, "run_times": {"this_property": ["Our DFT code, r²SCAN single point, 2 runs (8 atoms): 4 s (72 k-points) and 5 s (300 k-points) on 4 vCPUs (AMD EPYC).", "Our DFT code, r²SCAN single point with band energies, 3 runs (8 atoms): from 8 s (72 k-points, bands at 8 k-points) to 15 s (72 k-points, bands at 64 k-points) on 4 vCPUs (Intel Xeon), summing to 31 s.", "Our DFT code, HSE06 single point with band energies (8 atoms, 50 k-points, bands at 1 k-point): 13 s on 16 vCPUs (AMD EPYC).", "Our DFT code, r²SCAN DFPT Γ-point phonons, permittivity and Born charges with their ground state (8 atoms, 72 k-points, 72-point k-mesh for the field's response in a reduced basis, 200-point k-mesh for the sum of the electric susceptibility): 1.7 min on 4 vCPUs (AMD EPYC).", "pydefect, finite-size charge corrections, 21 runs: 2 to 3 s each on 4 vCPUs, summing to 47 s.", "Its runs, timed or not, include those on the perfect crystal, and the semilocal search for the defect's structures."]}}